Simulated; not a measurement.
{"formula": "RbNa2ZrF8", "space_group": "P2/m", "property": "magnetic ground state among collinear orders", "method": {"name": "r²SCAN", "program": "dft", "known_error": "On insulators without a U in our tests, it told rightly whether a magnet has a net moment or is an antiferromagnet in 124 of 135, missed measured ordered moments by 0.4 μB on average, and gave an order to 9 of 22 that really have none. Its competing phases and elements may have used any of our builds. Put on one zero, their energies agreed within 0.13 meV per atom in nine of ten, but about one magnetic run in fifty ended in another state."}, "notes": ["The moments are spins alone, and a site's is that within a sphere whose radius is about 0.4 of its atom's shortest bond.", "A label such as F1 counts that element's sites, in the structure's order.", "Where the moments lie on non-metals, the gap in r²SCAN can be far narrower than a hybrid functional's."], "caution": "Some of these results are doubtful; see the notes after them.", "structure": {"cell": {"a": 5.011, "b": 7.798, "c": 5.082, "beta": 90.29}, "sites": [["Rb", "1a", 0, 0, 0], ["Na", "2l", 0.5, 0.2787, 0.5], ["Zr", "1b", 0, 0.5, 0], ["F", "2m", 0.3088, 0, 0.4636], ["F", "2n", 0.2543, 0.5, 0.3104], ["F", "4o", 0.218, 0.3114, 0.8358]], "relaxed_in": "r²SCAN", "starting_structure": "a calculated one from the Alexandria database"}, "values": {"magnetic_order": "antiferromagnetic", "kind_of_order_is_decided_in_this_method": true, "net_moment_μB_per_formula_unit": 0.0, "site_moments_μB": {"F1": [0.48, -0.48]}, "list_of_orders": [{"order": "the ground state's order (spins opposed in all of the F1–F1 pairs at 3.15 Å, 2/3 at 5.03 Å, none at 5.08 Å and all at 7.79 Å)", "energy_meV_per_magnetic_atom": -1.9}, {"order": "spins opposed in all of the F1–F1 pairs at 3.15 Å, 2/3 at 5.03 Å, none at 5.08 Å and none at 7.79 Å", "energy_meV_per_magnetic_atom": -1.9}, {"order": "spins opposed in all of the F1–F1 pairs at 3.15 Å, all at 5.03 Å, all at 5.08 Å and all at 7.79 Å", "energy_meV_per_magnetic_atom": -1.8}, {"order": "spins opposed in all of the F1–F1 pairs at 3.15 Å, all at 5.03 Å, all at 5.08 Å and none at 7.79 Å", "energy_meV_per_magnetic_atom": -1.8}, {"order": "parallel spins", "energy_meV_per_magnetic_atom": 0}]}, "ground_state": {"method": "r²SCAN", "program": "dft", "energy_above_hull_meV_per_atom": 40}, "notes_on_the_results": {"notes": ["By their coarse meshes of k-points, the list's energies can be several meV off.", "The crystal's relaxation began in space group P-1 with 12 atoms in the primitive cell, and ended within 0.03 Å of the higher symmetry of space group P2/m.", "Spins are parallel out to 1.95 Å, and opposed in all of the F1–F1 pairs at 3.12 Å. The spins form alternating (−1 1 2) layers, 2.2 Å apart.", "This is the lowest state found from 17 collinear starts. The list's distances and energies, per magnetic atom, are from rougher runs with fewer k-points, on the structure relaxed from parallel spins. With the two compared states relaxed and with the full k-points, this state lies 2.1 meV per magnetic atom below parallel spins. The list leaves out further states, from −0.2 up. The atoms that count as magnetic here are 1/4 of the F."]}}